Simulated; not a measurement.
{"material": "amorphous Hf₅₀La₂₉Zr₂₁ oxynitride with 17% N", "family": "amorphous high-κ oxides", "design": {"base": "Hf", "second": "Zr", "second_percent": 21, "third": "La", "third_percent": 29, "fourth": null, "fourth_percent": 0, "nitrogen": 17}, "nominal_atomic_percent": {"Hf": 18.45, "La": 10.7, "N": 10.73, "O": 52.37, "Zr": 7.75}, "method": "The learned potential PET-MAD-S 1.6 cooled 6 melts of about 102 atoms (starting temperature 4400 to 4500 K) at 97 to 99 K/ps, with its pressure corrected to DFT's, to 45% of their starting temperature, and then to 300 K in a few ps. r²SCAN+rVV10 then relaxed each glass's atoms and volume at 0 K. Springs kept the hot anions from pairing. So fast a quench leaves more disorder than a real glass has, and the composition may really crystallise or unmix. VASP then calculated the cells in r²SCAN+rVV10 at one k-point, without spin. A cell counts as relaxed if no force is over 0.15 eV/Å. A learned potential proposes how the ions follow a strain or a field, and directions in which it slides are pinned. That can leave one cell's modulus a fifth too high. The moduli are Voigt's averages, an upper bound. Neighbours are counted within 1.32 times the cation's usual distance to its three nearest anions, and their means are over the cations. The mean bond length averages each kind of bond's median. The formation energy is from the elements' crystals and molecules, whose runs had their own cutoff and k-meshes, with no correction. The electrons' responses are plain r²SCAN's. The spectrum is of independent electrons on a finer mesh, with the empty bands raised by HSE06's shift. Tauc's line is fitted where α is 30,000 to 200,000 per cm, and no gap is given where it ends well below the cells' lowest transitions. The index is at 633 nm, from ε∞ in a finite field, with that spectrum's dispersion.", "check_against_measurements": {"summary": "Against measurements on dense films and bulk glasses of oxides and oxynitrides, this method's mean error, and its root-mean-square error in a change, were: density 1% low and 5% (45 cases); Young's modulus 18% low and 21% (29 cases); index 1% high and 3% (34 cases); dielectric constant κ 3% low and 37% (76 cases); Tauc gap 13% low and 23% (31 cases, and 1 with no value). Over amorphous materials of all sorts, they were 1% high and 2% for 50 bond lengths, and 1% high and 13% for 53 coordination numbers. No formation energy or thermal conductivity was compared.", "properties": {"density": {"bar": "met", "least_change_taken_as_resolved": "12%"}, "Young's modulus": {"bar": "missed, with an error in a change of 21% (23% among films), against a bar of 11% and 64% for predicting no change", "least_change_taken_as_resolved": "26%"}, "refractive index": {"bar": "missed, with an error in a change of 4.1% among films, against a bar of 3.5% and 19% for predicting no change", "least_change_taken_as_resolved": "7%"}, "dielectric constant κ": {"bar": "missed, with an error in a change of 37% (45% among films), against a bar of 15% and 90% for predicting no change", "least_change_taken_as_resolved": "57%"}, "Tauc gap": {"bar": "missed, with an error in a change of 23%, against a bar of 9% and 39% for predicting no change", "least_change_taken_as_resolved": "26%"}, "mean bond length": {"bar": "missed, with an error in a change of 2.7% among films, against a bar of 2% and 22% for predicting no change", "least_change_taken_as_resolved": "4%"}, "mean coordination number": {"bar": "missed, with an error in a change of 13% (15% among films), against a bar of 10% and 69% for predicting no change", "least_change_taken_as_resolved": "17%"}}}, "density_g_per_cm3": {"mean": 7.777, "standard_error": 0.075, "cells": 6}, "youngs_modulus_gpa": {"mean": 115.468, "standard_error": 5.179, "cells": 6}, "refractive_index": {"mean": 2.238, "standard_error": 0.004, "cells": 4}, "static_dielectric_constant": {"mean": 23.501, "standard_error": 0.38, "cells": 4}, "tauc_gap_ev": {"mean": 3.892, "standard_error": 0.06, "cells": 4}, "mean_coordination": {"mean": 6.361, "standard_error": 0.048, "cells": 6}, "mean_bond_length_angstrom": {"mean": 2.251, "standard_error": 0.004, "cells": 6}, "formation_energy_ev_per_atom": {"mean": -3.366, "standard_error": 0.009, "cells": 6}, "reuss_lower_bound_on_youngs_modulus_gpa": 92.726, "neighbours": {"Hf": {"N": {"number": 1.265, "median_distance_angstrom": 2.11}, "O": {"number": 4.699, "median_distance_angstrom": 2.105}}, "La": {"N": {"number": 1.106, "median_distance_angstrom": 2.61}, "O": {"number": 6.136, "median_distance_angstrom": 2.505}}, "N": {"Hf": {"number": 2.167, "median_distance_angstrom": 2.11}, "La": {"number": 1.106, "median_distance_angstrom": 2.61}, "Zr": {"number": 0.833, "median_distance_angstrom": 2.112}}, "O": {"Hf": {"number": 1.649, "median_distance_angstrom": 2.105}, "La": {"number": 1.258, "median_distance_angstrom": 2.505}, "Zr": {"number": 0.736, "median_distance_angstrom": 2.148}}, "Zr": {"N": {"number": 1.146, "median_distance_angstrom": 2.112}, "O": {"number": 4.938, "median_distance_angstrom": 2.148}}}, "spectrum": {"note": "Near and below the gap it includes the defect states that so fast a quench leaves.", "photon_energy_ev": [2.9, 3.4, 3.9, 4.4, 4.9, 5.4, 5.9, 6.4, 6.9], "epsilon_2": [0.0, 0.0, 0.031, 0.39, 1.217, 2.288, 3.155, 4.079, 4.879]}, "notes_on_the_results": {"remarks": ["HSE06's highest filled and lowest empty levels at Γ, which may be a defect's, lie 3.85, 3.55, 3.88, 4.06 eV apart in the cells. It puts the six levels on each side of the gap 0.90 eV further apart, on average, than r²SCAN does.", "Tauc's line is fitted to the cells' mean r²SCAN spectrum of independent electrons, raised by that much, where α is 30,000 to 200,000 cm⁻¹. α first reaches 10,000 cm⁻¹ at 4.15 eV and 100,000 cm⁻¹ at 4.85 eV.", "The cells' own indices are 2.238, 2.235, 2.249, 2.229, and those cells' mean density is 7.824 g/cm³."]}, "run_times": ["melt and quench on the learned potential PET-MAD-S 1.6 (with VASP's single points, to correct its pressure), 6 runs (100 to 103 atoms): 5,540 to 7,752 s each on 4 vCPUs (AMD EPYC, Intel Xeon).", "r²SCAN+rVV10 relaxation in VASP, 6 runs (100 to 103 atoms): 738 to 4,973 s each on 16 vCPUs (AMD EPYC).", "r²SCAN response to a field in VASP, 4 runs (103 atoms): 1,870 to 3,508 s each on 16 vCPUs (AMD EPYC, Intel Xeon).", "r²SCAN+rVV10 force constants in VASP, 4 runs (103 atoms): 678 to 2,569 s each on 16 vCPUs (AMD EPYC, Intel Xeon).", "r²SCAN+rVV10 elastic constants in VASP, 6 runs (100 to 103 atoms): 1,024 to 3,090 s each on 16 vCPUs (AMD EPYC, Intel Xeon).", "HSE06 levels in VASP, 4 runs (103 atoms): 283 to 346 s each on 16 vCPUs (AMD EPYC, Intel Xeon).", "r²SCAN optical spectrum in VASP, 4 runs (103 atoms): 690 to 1,267 s each on 16 vCPUs (AMD EPYC, Intel Xeon)."]}